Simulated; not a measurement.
{"formula": "SrGeO3", "space_group": "P-1", "property": "point defect", "of": {"defect": "La on Sr's site", "site": ["Sr", "2i", 0.2483, 0.4979, 0.0105]}, "method": {"name": "HSE06 supercell at one k-point, with the atoms held where r²SCAN left them after a search in PBEsol, and corrected for its size", "program": "VASP 6.6.1, with our DFT code for the band gap and the permittivities, and pydefect 0.10.1 for the correction"}, "notes": ["Only the nearest neighbours are listed, so longer bonds may be left out.", "The remaining notes are on the crystal's structure and ground state.", "The gap in r²SCAN is typically 20 to 30% too narrow, by our tests."], "caution": "Some of these results are doubtful; see the notes after them.", "values": {"host_band_gap_eV": 5.25, "stable_charges": [1, 0], "further_charges_may_be_stable": true, "transition_levels": [{"charges": "+1/0", "above_valence_band_eV": null, "below_conduction_band_eV": null}]}, "structure": {"cell": {"a": 8.664, "b": 9.956, "c": 11.178, "alpha": 73.93, "beta": 89.95, "gamma": 77.87}, "sites": [["Sr", "2i", 0.0681, 0.1484, 0.1562], ["Sr", "2i", 0.1011, 0.1488, 0.5155], ["Sr", "2i", 0.2483, 0.4979, 0.0105], ["Sr", "2i", 0.2486, 0.5023, 0.5087], ["Sr", "2i", 0.4153, 0.8501, 0.3371], ["Sr", "2i", 0.4237, 0.8425, 0.9858], ["Ge", "2i", 0.0032, 0.4952, 0.7507], ["Ge", "2i", 0.1056, 0.7909, 0.2165], ["Ge", "2i", 0.2406, 0.2034, 0.861], ["Ge", "2i", 0.2546, 0.7949, 0.7108], ["Ge", "2i", 0.4, 0.2037, 0.359], ["Ge", "2i", 0.4972, 0.5068, 0.7487], ["O", "2i", 0.0037, 0.5866, 0.86], ["O", "2i", 0.0426, 0.4141, 0.4035], ["O", "2i", 0.0774, 0.8963, 0.635], ["O", "2i", 0.0903, 0.1094, 0.8434], ["O", "2i", 0.1234, 0.6265, 0.178], ["O", "2i", 0.1308, 0.7631, 0.3757], ["O", "2i", 0.1849, 0.3684, 0.7403], ["O", "2i", 0.2308, 0.8965, 0.1409], ["O", "2i", 0.2436, 0.76, 0.8708], ["O", "2i", 0.2507, 0.2393, 0.0035], ["O", "2i", 0.2732, 0.1024, 0.3294], ["O", "2i", 0.3148, 0.6288, 0.6745], ["O", "2i", 0.3675, 0.2398, 0.5009], ["O", "2i", 0.3836, 0.3672, 0.2382], ["O", "2i", 0.4015, 0.8937, 0.6467], ["O", "2i", 0.42, 0.0971, 0.8444], ["O", "2i", 0.4539, 0.5865, 0.3588], ["O", "2i", 0.4949, 0.4154, 0.903]], "relaxed_in": "r²SCAN", "starting_structure": "a measured one from the Crystallography Open Database"}, "ground_state": {"method": "r²SCAN", "program": "our DFT code", "energy_above_hull_meV_per_atom": 0, "magnetic_order": "none"}, "notes_on_the_results": {"notes": ["Charges from +1 to −1 were calculated, in a supercell of 120 atoms whose images lie 11.7 Å apart. There, at one mean-value k-point, away from Γ, VASP relaxed twelve defect structures with PBEsol, and then, with r²SCAN, the best at each charge that the defect held. A relaxation stops, often at its first step in the second functional, once it is predicted to gain under 4 meV more in the first or 8 meV in the second, and that gain is counted. One that runs out of steps may have up to 50 meV left. The size correction (after Kumagai and Oba) uses a static permittivity of 8.2 to 10.4 by axis. Of three sites it is on the one that is lowest at a charge of +1, by 0.12 and 0.17 eV in PBEsol. Its other charges were started only there, and on another site its levels may differ. Of the six sites that Sr has, only three were calculated.", "VASP then ran HSE06 on two of the defect's structures and on the perfect cell, with the atoms held. Those are the states that were stable in r²SCAN or might become so, with any other spin that lay lowest in PBEsol but that neither of the two could hold, and the hybrid hasn't tested any other charge. The valence-band top is the perfect cell's highest level, moved by r²SCAN's step from its k-point to the true top, and the gap of 5.2 eV is HSE06's by our DFT code.", "As the Fermi level rises through the gap, the defect's charge goes from +1 to 0. (+1/0) isn't settled: at a charge of 0, the study in r²SCAN, with self-interaction taken out, traps its electron, and the hybrid binds it less than that study does, and by under 0.6 eV if at all, on a structure from that study. It isn't known whether the defect can turn negative.", "Counting from the valence-band top, the study from r²SCAN's energies, in the same gap, has (+1/0) at 4.34 eV. That study's energy at a charge of 0 isn't plain r²SCAN's, whose self-interaction tends to spread a carrier. The trapped electron's energy is taken from its orbital, as calculated in the same structure without that carrier. Not all of that study's levels are settled.", "At a charge of +1, it has 8 O at 2.44 to 2.67 Å, where Sr had 8 O at 2.55 to 2.81 Å.", "With self-interaction taken out, the study in r²SCAN traps an electron 0.91 eV from the conduction-band bottom, at a charge of 0. Methods can differ by half an eV or more on such a carrier, even on one structure.", "Where La has a partly filled d or f shell, its levels are less sure, since its structures and spins come from semilocal functionals, and a hybrid too can misplace such a shell. At a charge of −1 the extra electrons spread widely from each of the search's usual starting structures that settled in PBEsol, whose conduction band lies too low. So four distorted starting structures were relaxed again at a k-point where that band lies 0.47 eV higher. None gave a settled structure with those electrons localised in the gap. A DX centre isn't ruled out.", "These further numbers aren't settled. A state at a charge of 0 isn't counted, since a carrier is bound less than in r²SCAN with its self-interaction taken out. If it is counted, then by HSE06's own states, at +1 and 0, (+1/0) lies 0.17 eV below the conduction-band bottom.", "No starting structure put a second electron into the first one's distortion, so a state with two may lie lower than any here, which would deepen its level or add one.", "HSE06 often makes so wide a gap too narrow, by a few tenths of an eV or, in the widest, by over 2 eV, so levels may lie further from one edge or both than is given, and one just inside the true gap may be missed."], "on_the_method": {"known_error": "Twenty donors' levels were 0.13 eV from measured ones on average, but the eight deeper than 0.1 eV were 0.3 off and the worst 1.2."}}, "run_times": {"this_property": ["Our DFT code, r²SCAN single point (60 atoms, 12 k-points): 23 s on 4 vCPUs (Intel Xeon 6975P-C).", "Our DFT code, HSE06 single point with band energies (60 atoms, 8 k-points, bands at 1 k-point): 7.6 min on 32 vCPUs (Intel Xeon).", "Our DFT code, r²SCAN single point with band energies (60 atoms, 24 k-points, bands at 4 k-points): 90 s on 4 vCPUs (Intel Xeon 6975P-C).", "Our DFT code, r²SCAN DFPT Γ-point phonons, permittivity and Born charges with their ground state (60 atoms, 12 k-points, further k-points of its own for the field's response): 6.8 min on 16 vCPUs (AMD EPYC).", "pydefect, finite-size charge corrections, 20 runs: 2 to 4 s each on 4 vCPUs, summing to 49 s.", "Its runs, timed or not, include those on the perfect crystal, and the semilocal search for the defect's structures."]}}